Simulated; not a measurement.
{"formula": "Ti2Se", "space_group": "Pnnm", "property": "relaxed structure and formation energy", "method": {"name": "r²SCAN", "program": "dft", "known_error": "On compounds other than oxides and halides in our tests, it missed measured formation enthalpies by 0.06 eV per atom and volumes by 1.6% on average. Its competing phases and elements may have used any of our builds. Put on one zero, their energies agreed within 0.13 meV per atom in nine of ten, but about one magnetic run in fifty ended in another state."}, "notes": ["The hull is built from a list of measured and predicted phases of these elements, in the same method. Most of those were relaxed by a learned potential and then loosely by DFT, which in a few left the potential's cell as it was.", "In our tests the cohesive energies of 22 transition metals missed by 0.4 eV per atom on average, and a compound carries its elements' errors in proportion.", "The states at the Fermi level are averaged over about 0.1 eV.", "A label such as Ti1 counts that element's sites, in the structure's order.", "The formation energy is relative to ω-Ti (lower in r²SCAN than its usual form) and trigonal Se."], "caution": "Some of these results are doubtful; see the notes after them.", "structure": {"cell": {"a": 11.722, "b": 14.488, "c": 3.439}, "sites": [["Ti", "4g", 0.0291, 0.1086, 0], ["Ti", "4g", 0.0867, 0.5765, 0], ["Ti", "4g", 0.3129, 0.7055, 0], ["Ti", "4g", 0.3554, 0.4795, 0], ["Ti", "4g", 0.3861, 0.9257, 0], ["Ti", "4g", 0.4069, 0.2382, 0], ["Se", "4g", 0.0662, 0.294, 0], ["Se", "4g", 0.1878, 0.8501, 0], ["Se", "4g", 0.2544, 0.0863, 0]], "relaxed_in": "r²SCAN", "before_relaxation": {"source": "a measured one from the Crystallography Open Database", "space_group": "Pnnm", "cell": {"a": 11.708, "b": 14.668, "c": 3.45}, "sites": [["Ti", "4g", 0.0361, 0.1033, 0], ["Ti", "4g", 0.0887, 0.5755, 0], ["Ti", "4g", 0.304, 0.7033, 0], ["Ti", "4g", 0.3439, 0.476, 0], ["Ti", "4g", 0.3733, 0.9112, 0], ["Ti", "4g", 0.4174, 0.2353, 0], ["Se", "4g", 0.0654, 0.2908, 0], ["Se", "4g", 0.1832, 0.8481, 0], ["Se", "4g", 0.2548, 0.0848, 0]]}}, "values": {"formation_energy_eV_per_atom": -0.927, "energy_above_hull_meV_per_atom": 0, "cohesive_energy_eV_per_atom": 4.89, "band_gap_eV": 0.0, "states_at_fermi_level_per_eV_per_atom": 0.63, "unenhanced_sommerfeld_coefficient_mJ_per_K2_per_mol_of_atoms": 1.48, "density_g_per_cm3": 5.96, "volume_Å3_per_atom": 16.22, "magnetic_order": "antiferromagnetic", "kind_of_order_is_decided_in_this_method": false, "net_moment_μB_per_formula_unit": 0.0, "dimensions_of_bonding": 3, "is_polar": false, "nearest_neighbours_Å": {"Ti–Se": 2.54}, "neighbours": {"Ti1": "3 Se (1 at 2.61, 1 at 2.66 and 1 at 2.72 Å) and 11 Ti at 2.88 to 3.44 Å", "Ti2": "3 Se (2 at 2.54 and 1 at 2.60 Å) and 11 Ti at 2.80 to 3.45 Å", "Ti3": "5 Se (3 at 2.56 and 2 at 2.57 Å) and 10 Ti at 2.89 to 3.44 Å", "Ti4": "4 Se (2 at 2.59 and 2 at 2.65 Å) and 12 Ti (4 at 2.88 to 2.96 and 8 at 3.31 to 3.55 Å)", "Ti5": "4 Se (1 at 2.57, 2 at 2.63 and 1 at 2.79 Å) and 11 Ti (4 at 2.80 to 2.91 and 7 at 3.30 to 3.44 Å)", "Ti6": "5 Se (2 at 2.58, 2 at 2.61 and 1 at 2.84 Å) and 10 Ti at 2.91 to 3.44 Å", "Se1": "8 Ti at 2.57 to 2.72 Å", "Se2": "7 Ti at 2.56 to 2.61 Å", "Se3": "9 Ti at 2.54 to 2.84 Å"}, "lowest_mixture_of_other_formulas": [{"formula": "Ti45Se16", "space_group": "C2/m", "share_of_atoms": 0.61, "formation_energy_eV_per_atom": -0.739, "structure_is_from": "the Materials Project"}, {"formula": "Ti5Se4", "space_group": "I4/m", "share_of_atoms": 0.39, "formation_energy_eV_per_atom": -1.177, "structure_is_from": "the Materials Project"}], "energy_above_that_mixture_meV_per_atom": -17}, "measured": ["Measured at an unlisted temperature: a = 11.708 Å, b = 14.668 Å and c = 3.450 Å (Zeitschrift für Kristallographie 218, 269, 2003; COD 8103791). The relaxed volume is 1.4% smaller. In the measured cell, the relaxed fractional coordinates put every atom within 0.26 Å of its measured place. One Ti atom's 2 nearest Ti in the measured crystal lie at a mean of 3.00 Å, and in the relaxed one the same atoms lie at a mean of 2.80 Å. Either the calculation or the measurement may be at fault, since published coordinates are often much less sure than the cell.", "Measured: volume 16.46 Å³/atom (diffraction)."], "notes_on_the_results": {"notes": ["DFT reaches this structure both by itself and after a learned potential has taken the relaxation's first steps. No distortion of lower symmetry was looked for, except any that an order of spins or orbitals brings, so the crystal may be unstable against one.", "Through its 3 to 5 Se, each Ti shares a face with 0 to 1 Ti, edges with 3 to 11 Ti, and corners with 12 to 19 Ti (Ti–Se–Ti 63 to 143°).", "Another structure of this formula, one from the Materials Project in space group Pnma, lies 6 meV per atom above the crystal.", "The relaxed crystal is itself among the listed phases, one from the Materials Project, and the Materials Project or the COD lists a sample in its space group.", "The magnetic order is undecided, since the lowest states are too close to rank with confidence. Only some starts reach its moments, and DFT often gives such a metal moments that the real one lacks, so this one's may not be real."]}, "run_times": {"relaxation_and_ground_state": ["The learned potential PET-MAD, first guess at the structure, which DFT may not use (36 atoms): 16 s on 4 vCPUs (AMD EPYC).", "r²SCAN single point, 14 runs: from 12 s (36 atoms, 72 k-points, light settings) to 6.0 min (72 atoms, 90 k-points, spin-polarised) on 16 vCPUs (AMD EPYC), summing to 22 min.", "r²SCAN relaxation, 2 runs (36 atoms, 5 steps): 30 s (28 k-points) and 51 s (64 k-points) on 16 vCPUs (AMD EPYC).", "r²SCAN single point with band energies (72 atoms, 90 k-points, bands at 69 k-points, spin-polarised): 14 min on 16 vCPUs (AMD EPYC).", "Together these used 10 vCPU-hours."]}}